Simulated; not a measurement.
{"material": "A free film of monoclinic (P2₁/c) ZrO2 with (110) faces, 8 layers of cations thick, at its crystal's own lattice, with 1 × (O replaced by NH) on each face of the cell", "series": ["A free film of monoclinic (P2₁/c) ZrO2 with (110) faces, 8 layers of cations thick, at its crystal's own lattice, with both faces ended alike. What changes is the ending.", "A free film of a compound in the phase monoclinic (P2₁/c) with (110) faces, 8 layers of cations thick, at its crystal's own lattice, with 1 × (O replaced by NH) on each face of the cell. What changes is the compound.", "A free film of ZrO2 with faces that come from the fluorite cube's {110}, 8 layers of cations thick, at its crystal's own lattice, with 1 × (O replaced by NH) on each face of the cell. What changes is the phase and its face.", "A free film of monoclinic (P2₁/c) ZrO2 with (110) faces, 8 layers of cations thick, at its crystal's own lattice, with n × (O replaced by NH) on each face of the cell. What changes is the number n."], "method": "Plane-wave PAW DFT in VASP 6.6.1, with static nuclei and a 600 eV cutoff, on a neutral periodic film of Zr16O30N2H2 with 14 Å of vacuum and a dipole correction. It was cut from the crystal's r²SCAN+rVV10 structure (indexed on a cell of 5.130, 5.234 and 5.291 Å at 90.0°, 99.1° and 90.0°), with a face of 5.291 × 7.328 Å at 96.4°. Energies are on a 2×1 k-mesh that is shifted off Γ. Levels are on a 2×2 one with Γ, which can miss a band's edge, and so are HSE06's energies, as differences from r²SCAN+rVV10's. One-shot HSE06 is HSE06's energy and levels on r²SCAN+rVV10's orbitals, without self-consistency. There is no vibrational energy, substrate or electrode. The learned potential PET-MAD, with an electrostatic term of ours, relaxed 429 arrangements of a face on 1 cut of the crystal, with the inside held, and then 48 whole films. With its steps, r²SCAN+rVV10 relaxed 3 structures, and this is the lowest that keeps the phase. The others ended +0.13 and +0.17 eV from it. No larger cell was searched, and no other phase unless the film fell into it. Every atom was free, with no symmetry. The other functionals' values are single points on that structure and on its crystal's. By our own marks, a film keeps its phase if at most a twentieth of its middle layers' bonds break, as few are new, and as vectors they lie within 0.42 Å of the crystal's on average. A bond that moves by over 1.2 Å counts as broken.", "known_errors": ["We have no measured energy for this sort of ending.", "The crystals' ionisation energies in HSE06, one-shot or self-consistent, against 9 from photoemission on oxides and GaN: 7% off on average (our mark is 10%), and 3 are too large in size; the changes between them are 71% off (mark 50%), and 24 of 27 go the right way. This missed our marks.", "A search with twice the effort, from another seed, found a lower form, by over 0.02 J/m², in 3 of 34 films with an ending or moved ions that keep their phase. The largest gain was 0.09 J/m², or 8% of their mean surface energy.", "The records give the forms so found, but a film with no such start may have missed as much.", "With hydrogen on the faces, the levels depend on which of several nearly tied arrangements is lowest. In 33 of our first 94 watered films with several forms, those within 0.1 eV of each other differed by over 0.5 eV in the vacuum's step, and by up to 1.9 eV, or 30% of an ionisation energy.", "In PBEsol, Quantum ESPRESSO's energies for each area differ from VASP's by 1.1% on average, in 82 of our bare films.", "On average over the 319 of our bare ZrO2 films that had both, one-shot HSE06 differs from self-consistent HSE06 by 0.2% in the energy for each area, +0.05 eV (+0.6%) in the ionisation energy and +0.12 eV (+2.4%) in the gap."], "thickness_at_the_crystal's_density_nm": 1.46, "r²SCAN+rVV10_phase": "Of the 78 bonds that its middle has as cut, it has broken 0, and it has made 0 new. As vectors they lie 0.11 Å from the crystal's. The coordination there is 6.7. So it keeps its phase.", "energies": {"about": "The film's energy over that of its crystal and the gases, for the area of its two faces, so it's their mean. The cell takes up 2 NH3 and gives off 2 H2O, as free molecules at 0 K.", "surface_energy_J_per_m2": {"r²SCAN+rVV10": 2.21, "r²SCAN": 2.003, "PBEsol": 1.835, "LDA": 2.019, "one-shot HSE06": 1.85, "HSE06": 1.849, "spread_as_percent_of_the_main_value": 17}, "the_compound's_usual_phase": "monoclinic (P2₁/c)", "the_film's_energy_over_that_phase's_crystal_and_the_gases_meV_per_cation": {"r²SCAN+rVV10": 664.4, "r²SCAN": 602.3, "PBEsol": 551.7, "LDA": 607.2, "one-shot HSE06": 556.3, "HSE06": 555.9}, "coverage": "2.59 × (O replaced by NH) per nm²", "energy_of_the_change_from_the_bare_film_eV": {"for": "each (O replaced by NH)", "r²SCAN+rVV10": 1.198, "r²SCAN": 1.23, "PBEsol": 1.112, "LDA": 1.097, "one-shot HSE06": 1.149, "HSE06": 1.15, "methods_agree_on_the_sign": "yes"}}, "r²SCAN+rVV10_stress": {"about": "The film's stress beyond its crystal's, as the mean of its two faces. It's positive where a face would shrink, and x is along the cell's first axis.", "surface_stress_N_per_m": {"xx": -3.23, "yy": 1.53, "xy": 0.05}}, "levels_eV": {"the_top's_vacuum_over_the_bottom's": {"r²SCAN+rVV10": 0.0, "r²SCAN": 0.0, "PBEsol": 0.0, "LDA": 0.0, "HSE06": 0.0}, "about_the_edges": "Against the vacuum beside each face. The film's own edges are its last filled and first empty levels, wherever in the film they lie. The crystal's edges are those of the bulk, placed by the mean potential at the middle layers' cations, so they leave out surface states and confinement.", "the_film's_own_edges": {"r²SCAN+rVV10": {"top": {"ionisation_energy": 5.45, "electron_affinity": 1.55}, "bottom": {"ionisation_energy": 5.45, "electron_affinity": 1.55}, "gap": 3.9}, "one-shot HSE06": {"top": {"ionisation_energy": 6.11, "electron_affinity": 1.16}, "bottom": {"ionisation_energy": 6.11, "electron_affinity": 1.16}, "gap": 4.95}, "HSE06": {"top": {"ionisation_energy": 6.05, "electron_affinity": 1.24}, "bottom": {"ionisation_energy": 6.05, "electron_affinity": 1.24}, "gap": 4.81}}, "the_crystal's_edges": {"r²SCAN+rVV10": {"top": {"ionisation_energy": 5.82, "electron_affinity": 1.68}, "bottom": {"ionisation_energy": 5.82, "electron_affinity": 1.68}, "gap": 4.15}, "one-shot HSE06": {"top": {"ionisation_energy": 6.55, "electron_affinity": 1.24}, "bottom": {"ionisation_energy": 6.55, "electron_affinity": 1.24}, "gap": 5.31}, "HSE06": {"top": {"ionisation_energy": 6.47, "electron_affinity": 1.25}, "bottom": {"ionisation_energy": 6.47, "electron_affinity": 1.25}, "gap": 5.22}}, "change_in_the_crystal's_ionisation_energy_from_the_bare_film_as_the_faces'_mean": {"r²SCAN+rVV10": -0.26, "one-shot HSE06": -0.26, "HSE06": -0.27, "methods_agree_on_the_sign": "yes"}}, "r²SCAN+rVV10_structure": {"about": "Coordinations are Hoppe's effective ones, with their weighted bond lengths. An anion's charge is Bader's, with its hydrogens'. A face's anions are those down to 1.2 Å under its outer layer of cations.", "space_group_within_0.05_A": "P-1", "its_cut_leaves_two_like_faces": true, "the_crystal": {"coordination": 6.7, "bond_A": 2.143, "bader_charge_e": 2.67, "anions": ["4 O on 3 cations at 2.10 Å, -1.31 e", "4 O on 4 cations at 2.21 Å, -1.36 e"]}, "layers_of_cations_from_the_top": {"coordination": [5.3, 6.4, 6.7, 6.7, 6.7, 6.7, 6.4, 5.3], "bond_A": [2.091, 2.143, 2.136, 2.139, 2.139, 2.136, 2.143, 2.091], "bader_charge_e": [2.57, 2.63, 2.67, 2.67, 2.67, 2.67, 2.63, 2.57]}, "spacings_between_them_A": [1.294, 2.262, 1.447, 2.182, 1.447, 2.262, 1.294], "their_changes_from_the_crystal's_percent": [-14.9, 6.7, -4.8, 2.9, -4.8, 6.7, -14.9], "each_face's_anions_and_any_foreign_ones_inside": {"top": ["1 NH on 3 cations at 2.23 Å, -1.20 e", "1 O on 2 cations at 1.99 Å, -1.25 e", "3 O on 3 cations at 2.11 Å, -1.32 e"], "bottom": ["1 NH on 3 cations at 2.23 Å, -1.21 e", "1 O on 2 cations at 1.99 Å, -1.25 e", "3 O on 3 cations at 2.11 Å, -1.32 e"]}, "cell_A": [[5.291, 0.0, 0.0], [-0.814, 7.283, 0.0], [0.0, 0.0, 28.8]], "fractional_positions": {"H": "0.5195 0.5371 0.7570; 0.5243 0.2668 0.2430", "N": "0.3859 0.5163 0.7317; 0.6578 0.2873 0.2684", "O": "0.9030 0.5277 0.7232; 0.4904 0.9353 0.7212; 0.0109 0.0093 0.7158; 0.7698 0.2535 0.6732; 0.2777 0.3210 0.6564; 0.9005 0.7441 0.6534; 0.3937 0.7293 0.6499; 0.4768 0.0337 0.6029; 0.9813 0.0461 0.5999; 0.6084 0.4440 0.5965; 0.1211 0.5229 0.5774; 0.8331 0.7644 0.5504; 0.3462 0.8493 0.5295; 0.9830 0.2451 0.5257; 0.4845 0.2516 0.5242; 0.5581 0.5526 0.4759; 0.0596 0.5590 0.4744; 0.6966 0.9548 0.4705; 0.2096 0.0397 0.4497; 0.9219 0.2813 0.4226; 0.4347 0.3598 0.4035; 0.0617 0.7579 0.4001; 0.5662 0.7703 0.3971; 0.6495 0.0745 0.3501; 0.1427 0.0596 0.3467; 0.7655 0.4829 0.3436; 0.2735 0.5503 0.3269; 0.0326 0.7944 0.2842; 0.5529 0.8683 0.2789; 0.1407 0.2759 0.2769", "Zr": "0.0908 0.2923 0.7141; 0.1791 0.7579 0.7091; 0.6272 0.5031 0.6690; 0.6947 0.9745 0.6644; 0.1693 0.8028 0.5916; 0.2568 0.2736 0.5847; 0.7060 0.0147 0.5411; 0.7878 0.4879 0.5346; 0.2545 0.3164 0.4654; 0.3366 0.7894 0.4589; 0.7857 0.5306 0.4154; 0.8738 0.0012 0.4084; 0.3483 0.8294 0.3357; 0.4162 0.3005 0.3310; 0.8642 0.0456 0.2909; 0.9528 0.5112 0.2859"}}, "run_times": ["a crystal's r²SCAN+rVV10 relaxation in VASP, with steps from PET-MAD (12 atoms): 274 s on 16 vCPUs (AMD EPYC).", "a search of the faces with the learned potential PET-MAD, 5 runs (48 to 50 atoms): 105 to 199 s each on 16 vCPUs (Intel Xeon).", "a film's r²SCAN+rVV10 relaxation in VASP, with steps from PET-MAD, 4 runs (48 to 50 atoms): 387 to 624 s each on 16 vCPUs (AMD EPYC).", "relaxations with the learned potential PET-MAD, 2 runs (48 to 50 atoms): 30 to 34 s each on 8 vCPUs (AMD EPYC).", "a film's single points in VASP, in r²SCAN+rVV10, r²SCAN, PBEsol and the LDA, with Bader's charges by critic2, 2 runs (48 to 50 atoms): 789 to 1,426 s each on 16 vCPUs (AMD EPYC).", "a film's one-shot HSE06 single point in VASP, after one in r²SCAN+rVV10, 2 runs (48 to 50 atoms): 578 to 912 s each on 16 vCPUs (AMD EPYC, Intel Xeon).", "a film's HSE06 single point in VASP, after one in r²SCAN+rVV10, 2 runs (48 to 50 atoms): 4,874 to 5,514 s each on 32 vCPUs (AMD EPYC).", "a crystal's single points in VASP, in r²SCAN+rVV10, r²SCAN, PBEsol and the LDA, with Bader's charges by critic2 (12 atoms): 163 s on 8 vCPUs (Intel Xeon).", "a crystal's one-shot HSE06 single point in VASP, after one in r²SCAN+rVV10, 2 runs (12 atoms): 160 to 197 s each on 8 vCPUs (AMD EPYC, Intel Xeon).", "a crystal's HSE06 single point in VASP, after one in r²SCAN+rVV10, 2 runs (12 atoms): 1,028 to 1,148 s each on 32 vCPUs (AMD EPYC).", "a crystal's single points in VASP, in r²SCAN+rVV10, r²SCAN, PBEsol and the LDA, with Bader's charges by critic2 (12 atoms): 179 s on 16 vCPUs (AMD EPYC).", "a molecule's r²SCAN+rVV10 relaxation in VASP, and its single points in the other functionals, 2 runs (3 to 4 atoms): 344 to 457 s each on 16 vCPUs (AMD EPYC, Intel Xeon)."]}